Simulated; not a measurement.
{"formula": "CePuH2Cl4", "space_group": "P-6m2", "property": "Bader charges", "method": {"name": "r²SCAN+rVV10, with Bader's analysis of the density", "program": "our DFT code", "known_error": "In our tests on over 100 crystals, our DFT code's and VASP's mean charges of an element differed by 0.01 e in the median, and by about 0.3 e at most, in perchlorates, where our DFT code's match a calculation with all the electrons."}, "notes": ["A Bader charge is not an oxidation state: in a salt it's usually smaller, and in an alloy it also counts how the atoms share the space.", "Our own script averages the atoms' charges, and gives any maximum of the density on a bond between two like atoms of a non-metal or metalloid to those atoms.", "The values leave out spin–orbit coupling.", "The remaining notes are on the crystal's structure and ground state.", "r²SCAN leaves the 4f electron of trivalent Ce at the Fermi level, which can make an insulator a metal. A partly filled 4f shell has several states in r²SCAN, and a calculation can end in one that is up to 0.1 eV per atom above the lowest.", "A partly filled 5f shell has several states in r²SCAN, and a calculation can end in one that is up to 0.1 eV per atom above the lowest, with another gap and another ranking of the magnetic orders.", "r²SCAN puts the filled 5f levels of plutonium too high and the empty ones too low, so the real gap may be much wider than r²SCAN's, as it was by 1.5 to 2 eV in our tests of three dioxides.", "r²SCAN+rVV10 can choose the wrong magnetic order, or give one to a crystal that really has none."], "caution": "The crystal's structure or ground state is in some doubt; see the notes after the results.", "structure": {"cell": {"a": 3.92, "c": 12.858}, "sites": [["Ce", "1a", 0, 0, 0], ["Pu", "1b", 0, 0, 0.5], ["H", "1c", "1/3", "2/3", 0], ["H", "1f", "2/3", "1/3", 0.5], ["Cl", "2h", "1/3", "2/3", 0.3637], ["Cl", "2i", "2/3", "1/3", 0.1392]], "relaxed_in": "r²SCAN+rVV10", "starting_structure": "a calculated one from the Open Quantum Materials Database"}, "values": {"mean_charges_e": {"Ce": 1.96, "Pu": 1.93, "H": -0.57, "Cl": -0.69}, "mean_basin_volumes_Å3": {"Ce": 18.5, "Pu": 19.1, "H": 7.4, "Cl": 29.6}}, "ground_state": {"method": "r²SCAN+rVV10", "program": "our DFT code", "energy_above_hull_meV_per_atom": 22, "magnetic_order": "antiferromagnetic"}, "notes_on_the_results": {"notes": ["The remaining notes are on the crystal's structure and ground state.", "The ground state's moments on plutonium are the spins alone, without the orbital moments that spin–orbit coupling brings. The real moments on plutonium, and their order, may be quite different, or they may vanish.", "A distortion to a lower symmetry strains the crystal by up to 0.2% and shifts atoms by up to 0.02 Å, which is averaged out in the structure that is given."]}, "run_times": {"this_property": ["Our DFT code, r²SCAN+rVV10 single point with Bader charges (16 atoms, 200 k-points, spin-polarised): 39 min on 16 vCPUs (Intel Xeon)."]}}